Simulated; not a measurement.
{"material": "amorphous SiO₂/largely crystalline HfO₂ with an oxide layer of 50% Ag and 50% Ge", "family": "dipole layers between amorphous silica and largely crystalline hafnia", "design": {"dopant": "Ag", "codopant": "Ge", "share": 50}, "added_cations_1e14_per_cm2": {"Ag": 3.63, "Ge": 3.63}, "method": "Learned potentials made this structure. NEP89 quenched the two films, and PET-MAD relaxed them, and then, with every mass set to 25 u, melted the middle of the stack at 5000 K, held it at 3200 K for 4.5 ps, cooled it to 1400 K in 9 ps and then to 100 K, and relaxed it. r²SCAN at 500 eV (PAW, Γ point, dipole correction) then relaxed it for up to 12 steps, towards 0.12 eV/Å. Atoms tagged 0 stayed where the potentials put them, and those tagged 2 moved as one body. The undoped stacks' and crystalline oxides' values were calculated beforehand in the DFT code, with the same PAW files. A threshold shift is the vacuum step of a blank, which is the same stack with a layer of HfO₂, less this stack's.", "check_against_measurements": "This method missed its check: for six elements, differences between mean shifts were 0.32 V off, where 0.25 was allowed and predicting no change gives 0.44. That supports a large change's direction, and not its size. The other quantities are unchecked. No measured shift was compared for Ag. No measured shift was compared for Ge.", "limits": "There is no silicon channel, gate metal or fixed charge, and the layer was put at the interface by hand. The potentials have no explicit long-range electrostatics. PET-MAD's energies favour large dipoles more than r²SCAN's do, so it probably exaggerates differences between layers. The slab's free faces can set its gap. The melt's height is fixed by an assumed volume for each oxide, which the added thickness mostly repeats.", "note": "This is one small glass. Its step scatters from glass to glass by 0.6 to 1.2 V, depending on the layer, so only the mean of many is a prediction. A state's shares are as the DFT code divides it among the atoms, and another division would give other shares.", "zero_of_the_shifts": "The blank only adds HfO₂ to HfO₂, which should shift nothing, yet its vacuum step lies 0.26 ± 0.05 V from that of the stack with no layer, for an unknown cause. So the zero of these shifts is unsure by about that much, and those from the blank were mostly more negative than the measured ones.", "threshold_shift_of_all_cells_V": {"mean": -0.768, "standard_error": 0.079, "cells": 123, "mean_from_the_stack_with_no_layer": -0.512}, "r2SCAN": {"vacuum_step_hafnia_less_silica_eV": -0.999, "slab_gap_eV": 2.562, "highest_filled_state_shares": {"O": 0.44, "Si": 0.02, "Hf": 0.01, "Ag": 0.53, "Ge": 0.01}, "lowest_empty_state_shares": {"O": 0.44, "Si": 0.02, "Hf": 0.05, "Ag": 0.44, "Ge": 0.05}, "threshold_shift_V": -0.34, "largest_force_left_eV_per_angstrom": 0.106, "dopants": {"Ag": {"effective_coordination_number": 3.11, "oxygen_bond_angstrom": 2.343, "share_of_its_oxygens_on_Si": 0.5, "share_of_its_oxygens_on_Hf": 0.4}, "Ge": {"effective_coordination_number": 3.97, "oxygen_bond_angstrom": 1.762, "share_of_its_oxygens_on_Si": 0.47, "share_of_its_oxygens_on_Hf": 0.4}}, "Si_O_Si_bridges": 44, "oxygens_on_one_Si": 8, "O_O_bonds": 0}, "structure_from_the_learned_potentials": {"cell_angstrom": [10.5, 10.5, 29.0], "elements": "O Si O O O O Si O O O Si O O O Si O O Si O Si O Si O O O Si O Si Si O Si Si O O O O Si O O O O O Si O O O O O Si Si Si Si O O O O O O O O Si O O Si Si Si O O Si O Si O Hf O O O Hf Hf Hf O O O Hf Hf O O O Hf Hf O O Hf O O O O Hf O O Hf Hf Hf O O O O O O Hf O Hf O O O O O Hf O Hf Hf O Hf O Hf O O O O O O Hf O Hf O O O O O Hf Hf O O O O O Ag Ag O O Ge O Ag O O O O Ge Ag Ge Ge O O", "tags": "101011110110010110111010100010111101110000100001001010100100000101101100222222211122122112121111122112221122211121212121212121212211221212111211111111111111111111", "positions_angstrom": [[3.201, 4.528, 14.779], [9.276, 6.598, 8.887], [0.747, 2.101, 10.975], [2.996, 5.014, 5.17], [9.275, 5.871, 13.121], [5.74, 9.837, 12.341], [9.731, 5.823, 11.559], [1.334, 10.166, 10.327], [1.563, 6.036, 6.901], [7.046, 9.575, 10.103], [0.187, 0.564, 11.071], [9.256, 2.443, 7.455], [2.486, 1.594, 8.894], [10.459, 0.147, 12.59], [8.118, 1.306, 7.344], [9.356, 0.441, 10.152], [3.382, 6.738, 10.819], [5.619, 5.34, 8.441], [3.461, 0.794, 11.288], [2.747, 0.329, 9.898], [4.271, 7.014, 14.793], [3.418, 9.474, 7.424], [9.261, 9.7, 15.156], [8.483, 7.932, 8.369], [5.163, 1.833, 12.992], [4.455, 5.193, 5.873], [5.246, 6.572, 5.511], [1.819, 4.564, 6.237], [2.098, 3.39, 14.356], [4.248, 5.209, 7.531], [3.607, 1.39, 12.78], [0.742, 3.584, 10.372], [2.349, 6.197, 13.105], [8.737, 6.422, 10.422], [0.328, 7.123, 8.833], [5.938, 7.442, 11.308], [6.354, 0.812, 12.694], [1.995, 4.52, 10.877], [0.644, 3.569, 8.742], [4.739, 2.2, 7.587], [10.146, 8.079, 6.459], [4.772, 8.794, 6.848], [6.703, 8.822, 11.485], [6.522, 4.073, 7.922], [7.016, 1.912, 6.31], [3.622, 9.763, 9.027], [6.17, 6.789, 7.969], [7.255, 1.335, 11.457], [5.922, 2.996, 6.831], [5.887, 7.631, 6.595], [7.756, 0.542, 10.114], [8.675, 8.676, 6.943], [2.692, 2.7, 13.014], [8.685, 10.321, 6.992], [9.944, 4.292, 11.068], [0.257, 4.085, 6.134], [2.465, 3.141, 6.759], [0.609, 6.683, 11.413], [2.119, 8.528, 7.277], [7.323, 1.287, 8.758], [10.026, 3.853, 7.588], [3.101, 0.407, 6.691], [5.366, 3.873, 5.571], [4.892, 6.23, 11.208], [0.922, 7.451, 7.34], [3.72, 5.796, 13.882], [4.788, 5.482, 12.668], [9.201, 5.213, 7.988], [2.079, 6.034, 11.494], [5.41, 5.248, 10.035], [3.167, 1.871, 7.439], [7.318, 8.254, 6.105], [9.654, 2.33, 22.3], [8.299, 9.334, 23.761], [3.049, 5.83, 23.771], [8.299, 5.829, 23.762], [9.667, 5.829, 22.294], [6.998, 4.077, 23.4], [9.667, 9.331, 22.292], [9.634, 6.045, 20.112], [6.645, 1.056, 18.459], [7.008, 9.117, 19.303], [1.752, 7.579, 23.401], [7.004, 7.58, 23.392], [1.058, 7.692, 18.021], [8.241, 0.594, 21.81], [5.849, 2.332, 23.829], [7.921, 4.995, 17.014], [8.208, 7.425, 19.694], [2.991, 4.072, 21.82], [9.33, 4.033, 17.976], [1.744, 0.582, 23.408], [6.41, 3.928, 17.741], [4.143, 9.315, 20.207], [4.18, 7.579, 18.267], [5.491, 9.145, 16.458], [5.246, 9.413, 18.453], [0.597, 2.33, 23.83], [5.52, 4.077, 22.016], [5.072, 2.349, 18.031], [2.68, 4.156, 19.75], [4.415, 5.83, 22.298], [0.271, 4.077, 22.017], [5.859, 5.835, 23.82], [1.543, 2.449, 20.146], [9.342, 2.067, 20.115], [3.003, 7.582, 21.816], [5.519, 0.584, 22.016], [4.403, 2.331, 22.307], [6.182, 6.317, 16.651], [2.743, 0.782, 19.782], [9.555, 0.519, 17.974], [5.86, 9.328, 23.822], [4.4, 1.79, 16.194], [5.53, 7.582, 22.004], [1.268, 4.103, 18.226], [6.998, 0.583, 23.399], [3.932, 4.121, 18.143], [4.414, 9.332, 22.3], [0.73, 9.745, 17.807], [3.04, 2.333, 23.789], [2.692, 7.677, 19.696], [8.242, 4.071, 21.812], [0.093, 2.473, 18.635], [0.608, 5.834, 23.825], [1.689, 9.516, 19.579], [3.048, 9.333, 23.772], [4.191, 2.374, 20.023], [0.271, 0.584, 22.017], [2.99, 0.594, 21.821], [5.175, 5.721, 18.43], [8.79, 6.756, 17.785], [1.746, 4.077, 23.407], [8.291, 2.332, 23.78], [2.032, 9.972, 16.218], [0.282, 7.581, 22.007], [4.105, 5.795, 20.176], [8.254, 7.582, 21.807], [8.269, 0.378, 19.632], [0.162, 5.83, 18.361], [9.409, 9.259, 20.091], [0.607, 9.327, 23.823], [1.664, 5.954, 19.823], [6.738, 6.153, 19.473], [10.494, 5.816, 15.936], [9.898, 1.624, 14.143], [7.617, 0.769, 16.369], [8.119, 8.801, 12.337], [3.245, 0.343, 13.995], [9.832, 4.981, 14.551], [0.57, 3.866, 13.969], [10.034, 7.845, 15.659], [7.036, 7.931, 14.538], [1.52, 1.1, 18.092], [8.391, 4.237, 15.21], [4.05, 0.492, 18.272], [2.974, 0.891, 15.708], [1.218, 9.385, 13.942], [5.694, 7.651, 15.615], [8.005, 9.309, 14.019], [1.816, 2.247, 15.482], [7.29, 0.494, 14.02]]}, "structure_after_r2SCAN": {"cell_angstrom": [10.5, 10.5, 29.0], "elements": "O Si O O O O Si O O O Si O O O Si O O Si O Si O Si O O O Si O Si Si O Si Si O O O O Si O O O O O Si O O O O O Si Si Si Si O O O O O O O O Si O O Si Si Si O O Si O Si O Hf O O O Hf Hf Hf O O O Hf Hf O O O Hf Hf O O Hf O O O O Hf O O Hf Hf Hf O O O O O O Hf O Hf O O O O O Hf O Hf Hf O Hf O Hf O O O O O O Hf O Hf O O O O O Hf Hf O O O O O Ag Ag O O Ge O Ag O O O O Ge Ag Ge Ge O O", "tags": "101011110110010110111010100010111101110000100001001010100100000101101100222222211122122112121111122112221122211121212121212121212211221212111211111111111111111111", "positions_angstrom": [[3.142, 4.408, 14.734], [9.276, 6.598, 8.887], [0.705, 2.066, 10.962], [2.996, 5.014, 5.17], [9.343, 5.83, 13.122], [5.75, 9.7, 12.309], [9.73, 5.806, 11.548], [1.338, 10.156, 10.31], [1.563, 6.036, 6.901], [7.009, 9.528, 10.041], [0.166, 0.522, 11.059], [9.256, 2.443, 7.455], [2.486, 1.594, 8.894], [10.474, 0.061, 12.564], [8.118, 1.306, 7.344], [9.337, 0.377, 10.135], [3.365, 6.7, 10.81], [5.619, 5.34, 8.441], [3.527, 0.758, 11.234], [2.746, 0.323, 9.885], [4.217, 6.92, 14.719], [3.418, 9.474, 7.424], [9.353, 9.398, 14.996], [8.483, 7.932, 8.369], [5.176, 1.655, 13.07], [4.455, 5.193, 5.873], [5.246, 6.572, 5.511], [1.819, 4.564, 6.237], [2.065, 3.246, 14.294], [4.248, 5.209, 7.531], [3.624, 1.268, 12.754], [0.721, 3.549, 10.373], [2.299, 6.136, 13.085], [8.733, 6.417, 10.416], [0.328, 7.123, 8.833], [5.934, 7.343, 11.253], [6.368, 0.658, 12.706], [1.988, 4.468, 10.872], [0.644, 3.569, 8.742], [4.739, 2.2, 7.587], [10.146, 8.079, 6.459], [4.772, 8.794, 6.848], [6.706, 8.722, 11.407], [6.522, 4.073, 7.922], [7.016, 1.912, 6.31], [3.622, 9.763, 9.027], [6.17, 6.789, 7.969], [7.231, 1.233, 11.464], [5.922, 2.996, 6.831], [5.887, 7.631, 6.595], [7.736, 0.489, 10.099], [8.675, 8.676, 6.943], [2.732, 2.586, 12.979], [8.685, 10.321, 6.992], [9.928, 4.281, 11.039], [0.257, 4.085, 6.134], [2.465, 3.141, 6.759], [0.609, 6.665, 11.371], [2.119, 8.528, 7.277], [7.323, 1.287, 8.758], [10.026, 3.853, 7.588], [3.101, 0.407, 6.691], [5.366, 3.873, 5.571], [4.863, 6.156, 11.197], [0.922, 7.451, 7.34], [3.661, 5.68, 13.848], [4.731, 5.378, 12.631], [9.201, 5.213, 7.988], [2.062, 5.985, 11.47], [5.373, 5.182, 10.017], [3.167, 1.871, 7.439], [7.318, 8.254, 6.105], [9.629, 2.004, 22.105], [8.274, 9.008, 23.565], [3.023, 5.504, 23.575], [8.273, 5.504, 23.566], [9.641, 5.503, 22.098], [6.972, 3.751, 23.204], [9.641, 9.005, 22.096], [9.636, 5.749, 19.913], [6.531, 0.674, 18.334], [6.965, 8.78, 19.223], [1.727, 7.254, 23.205], [6.978, 7.254, 23.196], [1.121, 7.423, 17.854], [8.215, 0.268, 21.615], [5.824, 2.006, 23.633], [7.844, 4.774, 17.0], [8.213, 7.11, 19.486], [2.965, 3.746, 21.624], [9.311, 3.769, 17.818], [1.719, 0.256, 23.212], [6.342, 3.566, 17.526], [4.11, 9.012, 20.019], [4.186, 7.3, 18.077], [5.613, 8.906, 16.345], [5.249, 9.18, 18.304], [0.571, 2.004, 23.634], [5.494, 3.752, 21.82], [5.003, 2.049, 17.845], [2.651, 3.847, 19.566], [4.389, 5.504, 22.102], [0.245, 3.752, 21.822], [5.833, 5.509, 23.625], [1.491, 2.15, 19.975], [9.283, 1.746, 19.939], [2.978, 7.256, 21.62], [5.493, 0.258, 21.82], [4.377, 2.006, 22.111], [6.125, 6.016, 16.419], [2.679, 0.489, 19.603], [9.448, 0.237, 17.786], [5.834, 9.003, 23.626], [4.298, 1.512, 16.023], [5.504, 7.256, 21.808], [1.242, 3.791, 18.061], [6.972, 0.257, 23.204], [3.871, 3.817, 17.934], [4.388, 9.006, 22.104], [0.638, 9.453, 17.674], [3.015, 2.007, 23.593], [2.68, 7.41, 19.483], [8.216, 3.745, 21.616], [0.031, 2.193, 18.476], [0.582, 5.508, 23.629], [1.644, 9.228, 19.427], [3.023, 9.007, 23.576], [4.145, 2.066, 19.828], [0.245, 0.258, 21.821], [2.964, 0.268, 21.626], [5.104, 5.415, 18.198], [8.857, 6.548, 17.577], [1.72, 3.751, 23.211], [8.266, 2.006, 23.584], [1.888, 9.723, 16.032], [0.256, 7.255, 21.812], [4.146, 5.465, 19.977], [8.229, 7.256, 21.611], [8.207, 0.05, 19.467], [0.202, 5.556, 18.146], [9.409, 8.943, 19.847], [0.581, 9.002, 23.628], [1.692, 5.664, 19.618], [6.839, 5.737, 19.034], [10.749, 5.588, 15.832], [10.087, 1.223, 14.426], [7.675, 0.664, 16.239], [8.141, 8.674, 12.216], [3.14, 0.152, 13.853], [9.878, 4.84, 14.507], [0.56, 3.712, 13.848], [10.27, 7.609, 15.476], [7.05, 7.696, 14.368], [1.426, 0.793, 17.932], [8.403, 4.202, 15.156], [3.954, 0.182, 18.071], [2.848, 0.636, 15.574], [1.29, 9.002, 13.539], [5.726, 7.428, 15.469], [8.038, 9.081, 13.922], [1.741, 2.061, 15.384], [7.329, 0.272, 13.994]]}, "run_times": ["melt and quench of 2 cells with the learned potential PET-MAD, 64 runs (162 atoms): 2,078 to 6,622 s each on 4 vCPUs (AMD EPYC, Intel Xeon).", "r²SCAN relaxation, 127 runs (162 atoms): 109 to 910 s each on 16 vCPUs (AMD EPYC, Intel Xeon).", "HSE06 single point, 3 runs (162 atoms): 580 to 706 s each on 16 vCPUs (AMD EPYC)."]}